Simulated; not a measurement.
{"material": "amorphous SiO₂/largely crystalline HfO₂ with an oxide layer of Hg", "family": "dipole layers between amorphous silica and largely crystalline hafnia", "design": {"dopant": "Hg", "codopant": null, "share": 50}, "added_cations_1e14_per_cm2": {"Hg": 7.26}, "method": "Learned potentials made this structure. NEP89 quenched the two films, and PET-MAD relaxed them, and then, with every mass set to 25 u, melted the middle of the stack at 5000 K, held it at 3200 K for 4.5 ps, cooled it to 1400 K in 9 ps and then to 100 K, and relaxed it. r²SCAN at 500 eV (PAW, Γ point, dipole correction) then relaxed it for up to 12 steps, towards 0.12 eV/Å. Atoms tagged 0 stayed where the potentials put them, and those tagged 2 moved as one body. The undoped stacks' and crystalline oxides' values were calculated beforehand in the DFT code, with the same PAW files. A threshold shift is the vacuum step of a blank, which is the same stack with a layer of HfO₂, less this stack's.", "check_against_measurements": "This method missed its check: for six elements, differences between mean shifts were 0.32 V off, where 0.25 was allowed and predicting no change gives 0.44. That supports a large change's direction, and not its size. The other quantities are unchecked. No measured shift was compared for Hg.", "limits": "There is no silicon channel, gate metal or fixed charge, and the layer was put at the interface by hand. The potentials have no explicit long-range electrostatics. PET-MAD's energies favour large dipoles more than r²SCAN's do, so it probably exaggerates differences between layers. The slab's free faces can set its gap. The melt's height is fixed by an assumed volume for each oxide, which the added thickness mostly repeats.", "note": "This is one small glass. Its step scatters from glass to glass by 0.6 to 1.2 V, depending on the layer, so only the mean of many is a prediction. A state's shares are as the DFT code divides it among the atoms, and another division would give other shares.", "zero_of_the_shifts": "The blank only adds HfO₂ to HfO₂, which should shift nothing, yet its vacuum step lies 0.26 ± 0.05 V from that of the stack with no layer, for an unknown cause. So the zero of these shifts is unsure by about that much, and those from the blank were mostly more negative than the measured ones.", "r2SCAN": {"vacuum_step_hafnia_less_silica_eV": -1.254, "slab_gap_eV": 2.132, "highest_filled_state_shares": {"O": 0.85, "Si": 0.01, "Hf": 0.0, "Hg": 0.15}, "lowest_empty_state_shares": {"O": 0.52, "Si": 0.03, "Hf": 0.02, "Hg": 0.44}, "threshold_shift_V": 0.338, "largest_force_left_eV_per_angstrom": 1.189, "dopants": {"Hg": {"effective_coordination_number": 2.33, "oxygen_bond_angstrom": 2.05, "share_of_its_oxygens_on_Si": 0.75, "share_of_its_oxygens_on_Hf": 0.31}}, "Si_O_Si_bridges": 41, "oxygens_on_one_Si": 14, "O_O_bonds": 0}, "structure_from_the_learned_potentials": {"cell_angstrom": [10.5, 10.5, 29.0], "elements": "O O O O O O O O O O Si O O Si O Si O Si Si Si O O Si O Si Si O O O O O O O O O Si Si Si Si O O O O Si Si Si Si O O O O O O Si O Si Si Si O Si Si O O O Si O O O O O O O O O Hf O O Hf O O O O Hf Hf O Hf Hf O O O O O O O Hf Hf Hf O O O Hf O O O O Hf O O O O O Hf Hf O O O O Hf O O O Hf Hf O O Hf Hf O O O Hf O Hf O O Hf Hf O Hf O Hf O O O O Hg O O Hg Hg Hg O O O O Hg Hg Hg Hg O", "tags": "1111110101100110011011001100011111101000000011001010110101000101010000002122121222221111211211111221122111122212122222112121221122222111112122111111111111111111", "positions_angstrom": [[1.826, 4.99, 11.827], [2.709, 7.265, 12.901], [1.364, 0.526, 9.968], [3.276, 2.248, 10.839], [9.872, 4.666, 10.928], [10.417, 4.111, 13.475], [4.453, 9.65, 6.764], [0.516, 8.999, 15.31], [8.537, 1.467, 6.316], [8.964, 7.062, 10.729], [2.378, 6.499, 11.508], [7.376, 3.233, 5.003], [0.946, 4.693, 7.005], [7.771, 3.952, 17.0], [5.917, 0.082, 10.573], [6.876, 3.673, 8.926], [5.668, 2.308, 6.528], [7.214, 10.306, 13.889], [1.773, 2.088, 10.274], [7.638, 4.477, 6.044], [7.503, 4.779, 9.953], [6.966, 2.132, 9.429], [7.037, 1.801, 5.788], [3.736, 7.984, 8.824], [1.072, 0.022, 15.555], [10.476, 10.283, 9.538], [4.227, 7.091, 6.417], [0.634, 2.072, 6.596], [2.06, 8.692, 6.898], [9.899, 9.591, 10.911], [6.548, 5.043, 16.931], [3.729, 6.256, 10.58], [8.538, 9.478, 14.347], [0.774, 2.586, 11.46], [10.186, 8.006, 12.94], [10.15, 5.696, 7.028], [10.174, 8.005, 11.319], [1.544, 3.213, 7.334], [5.978, 0.838, 9.175], [6.539, 0.26, 5.411], [0.088, 8.867, 8.73], [5.784, 6.479, 8.393], [7.687, 3.846, 7.542], [4.573, 2.698, 7.654], [5.482, 9.299, 11.456], [4.8, 7.08, 9.626], [0.469, 8.68, 7.148], [9.09, 5.178, 5.903], [5.782, 7.932, 10.604], [5.279, 3.87, 8.568], [7.736, 1.187, 13.221], [10.352, 9.984, 6.372], [1.34, 0.626, 14.053], [9.726, 8.389, 14.46], [9.738, 0.863, 8.503], [0.455, 4.096, 11.968], [5.798, 6.813, 6.786], [8.938, 5.588, 10.019], [4.536, 1.378, 8.61], [9.944, 0.983, 6.902], [3.575, 8.362, 7.234], [6.342, 9.379, 12.835], [6.461, 5.6, 5.957], [3.029, 5.832, 16.516], [6.073, 9.755, 6.628], [1.167, 2.191, 18.308], [9.519, 5.755, 8.522], [6.605, 8.215, 6.476], [3.15, 3.108, 6.993], [6.627, 10.364, 8.043], [1.504, 2.949, 8.922], [10.481, 7.232, 6.631], [4.598, 1.187, 22.18], [1.048, 7.466, 18.304], [1.096, 7.908, 23.569], [1.094, 9.162, 21.986], [8.083, 10.445, 18.388], [6.345, 5.324, 22.469], [4.653, 10.25, 18.346], [1.098, 6.437, 22.182], [6.344, 3.949, 23.939], [8.092, 9.164, 21.986], [9.846, 5.326, 22.469], [4.598, 2.657, 23.571], [4.262, 2.61, 14.653], [1.095, 3.602, 19.838], [9.995, 0.912, 18.483], [9.8, 5.029, 20.364], [8.095, 6.44, 22.179], [4.512, 4.989, 18.51], [4.556, 2.213, 18.255], [1.099, 3.911, 21.989], [6.329, 7.815, 20.106], [6.346, 10.309, 20.329], [2.801, 6.242, 18.564], [1.104, 8.836, 19.89], [2.833, 0.997, 18.61], [2.848, 1.509, 23.997], [2.845, 3.95, 23.948], [2.501, 0.228, 16.396], [8.086, 3.634, 19.912], [9.841, 1.51, 23.996], [2.848, 6.761, 23.997], [6.492, 5.071, 20.208], [2.787, 5.001, 20.329], [6.203, 6.342, 18.612], [7.516, 2.599, 17.924], [6.345, 9.201, 23.945], [8.096, 1.192, 22.171], [4.596, 6.439, 22.178], [10.377, 0.92, 16.252], [9.843, 0.074, 22.47], [4.531, 3.58, 19.881], [6.344, 6.758, 23.996], [9.846, 6.76, 23.995], [4.602, 9.163, 21.984], [4.593, 3.912, 21.988], [2.845, 0.075, 22.469], [6.342, 0.066, 15.248], [9.859, 10.287, 20.278], [1.095, 1.187, 22.186], [4.58, 8.869, 19.844], [4.597, 7.908, 23.569], [9.833, 7.765, 20.175], [2.846, 9.201, 23.938], [8.096, 2.658, 23.565], [6.268, 1.044, 18.707], [6.346, 2.478, 20.163], [8.096, 3.916, 21.983], [6.35, 1.507, 23.994], [8.095, 7.909, 23.57], [9.844, 3.952, 23.941], [6.348, 0.072, 22.469], [2.84, 2.461, 20.112], [9.71, 2.449, 19.836], [9.917, 6.325, 18.737], [8.088, 8.905, 19.836], [6.231, 4.879, 13.746], [1.096, 2.66, 23.574], [2.853, 7.741, 20.064], [2.847, 5.322, 22.474], [9.841, 9.202, 23.942], [2.855, 10.29, 20.284], [1.06, 4.986, 18.423], [8.687, 4.695, 18.158], [4.643, 4.322, 15.84], [3.883, 9.317, 11.626], [8.086, 7.313, 18.376], [10.197, 2.527, 14.77], [2.704, 6.562, 14.727], [7.806, 5.958, 14.41], [9.282, 7.051, 15.24], [4.599, 7.487, 18.263], [1.077, 10.179, 18.404], [1.132, 7.374, 10.856], [6.922, 3.0, 13.476], [3.708, 2.638, 12.745], [4.385, 0.205, 15.569], [2.582, 10.147, 12.821], [8.371, 3.634, 15.593]]}, "structure_after_r2SCAN": {"cell_angstrom": [10.5, 10.5, 29.0], "elements": "O O O O O O O O O O Si O O Si O Si O Si Si Si O O Si O Si Si O O O O O O O O O Si Si Si Si O O O O Si Si Si Si O O O O O O Si O Si Si Si O Si Si O O O Si O O O O O O O O O Hf O O Hf O O O O Hf Hf O Hf Hf O O O O O O O Hf Hf Hf O O O Hf O O O O Hf O O O O O Hf Hf O O O O Hf O O O Hf Hf O O Hf Hf O O O Hf O Hf O O Hf Hf O Hf O Hf O O O O Hg O O Hg Hg Hg O O O O Hg Hg Hg Hg O", "tags": "1111110101100110011011001100011111101000000011001010110101000101010000002122121222221111211211111221122111122212122222112121221122222111112122111111111111111111", "positions_angstrom": [[1.802, 4.97, 11.779], [2.732, 7.247, 12.77], [1.351, 0.508, 9.966], [3.255, 2.26, 10.773], [9.814, 4.69, 11.011], [10.561, 4.007, 13.525], [4.453, 9.65, 6.764], [0.208, 8.548, 15.254], [8.537, 1.467, 6.316], [8.892, 7.076, 10.627], [2.343, 6.461, 11.394], [7.376, 3.233, 5.003], [0.946, 4.693, 7.005], [7.378, 3.423, 16.569], [5.922, 0.058, 10.574], [6.876, 3.673, 8.926], [5.668, 2.308, 6.528], [7.002, 9.943, 13.982], [1.747, 2.073, 10.255], [7.638, 4.477, 6.044], [7.496, 4.773, 9.939], [6.966, 2.13, 9.437], [7.037, 1.801, 5.788], [3.736, 7.984, 8.824], [0.708, -0.4, 15.286], [10.46, 10.275, 9.536], [4.227, 7.091, 6.417], [0.634, 2.072, 6.596], [2.06, 8.692, 6.898], [9.891, 9.568, 10.905], [6.158, 4.49, 16.474], [3.682, 6.182, 10.481], [8.18, 8.893, 14.328], [0.731, 2.564, 11.422], [10.089, 7.821, 12.84], [10.15, 5.696, 7.028], [10.12, 7.958, 11.237], [1.544, 3.213, 7.334], [5.978, 0.838, 9.175], [6.539, 0.26, 5.411], [0.088, 8.867, 8.73], [5.784, 6.479, 8.393], [7.687, 3.846, 7.542], [4.573, 2.698, 7.654], [5.333, 9.283, 11.396], [4.778, 7.044, 9.603], [0.469, 8.68, 7.148], [9.09, 5.178, 5.903], [5.71, 7.896, 10.621], [5.279, 3.87, 8.568], [7.705, 0.744, 13.366], [10.352, 9.984, 6.372], [0.87, 0.157, 13.758], [9.475, 7.934, 14.345], [9.738, 0.863, 8.503], [0.449, 4.068, 11.974], [5.798, 6.813, 6.786], [8.918, 5.573, 10.009], [4.536, 1.378, 8.61], [9.944, 0.983, 6.902], [3.575, 8.362, 7.234], [5.966, 9.289, 12.885], [6.461, 5.6, 5.957], [2.534, 5.286, 16.158], [6.073, 9.755, 6.628], [0.808, 1.606, 17.949], [9.519, 5.755, 8.522], [6.605, 8.215, 6.476], [3.15, 3.108, 6.993], [6.627, 10.364, 8.043], [1.504, 2.949, 8.922], [10.481, 7.232, 6.631], [4.226, 0.543, 21.759], [0.681, 6.867, 17.913], [0.724, 7.264, 23.149], [0.721, 8.518, 21.566], [7.744, 9.846, 17.978], [5.973, 4.679, 22.048], [4.274, 9.636, 17.926], [0.726, 5.792, 21.761], [5.972, 3.305, 23.519], [7.72, 8.52, 21.566], [9.473, 4.681, 22.049], [4.226, 2.012, 23.15], [4.545, 2.058, 14.51], [0.714, 3.002, 19.44], [9.624, 0.322, 18.098], [9.428, 4.413, 19.947], [7.723, 5.795, 21.759], [4.1, 4.352, 18.057], [4.178, 1.608, 17.816], [0.727, 3.267, 21.569], [5.958, 7.181, 19.686], [5.976, 9.68, 19.873], [2.405, 5.655, 18.235], [0.725, 8.239, 19.472], [2.465, 0.413, 18.246], [2.475, 0.865, 23.576], [2.473, 3.306, 23.527], [2.169, -0.161, 16.034], [7.696, 3.02, 19.483], [9.469, 0.866, 23.576], [2.476, 6.116, 23.577], [6.083, 4.435, 19.765], [2.424, 4.387, 19.922], [5.834, 5.727, 18.163], [7.112, 2.042, 17.449], [5.973, 8.556, 23.524], [7.724, 0.548, 21.75], [4.224, 5.795, 21.757], [10.009, 0.514, 15.935], [9.471, -0.57, 22.05], [4.186, 2.951, 19.459], [5.972, 6.114, 23.576], [9.474, 6.116, 23.575], [4.23, 8.519, 21.564], [4.221, 3.267, 21.568], [2.473, -0.57, 22.049], [6.126, -0.327, 15.358], [9.504, 9.663, 19.868], [0.723, 0.543, 21.766], [4.224, 8.256, 19.428], [4.225, 7.264, 23.148], [9.451, 7.151, 19.76], [2.474, 8.557, 23.518], [7.724, 2.014, 23.145], [5.92, 0.417, 18.209], [5.989, 1.828, 19.703], [7.724, 3.272, 21.563], [5.978, 0.863, 23.573], [7.723, 7.264, 23.15], [9.472, 3.308, 23.52], [5.976, -0.573, 22.048], [2.494, 1.859, 19.728], [9.317, 1.845, 19.426], [9.535, 5.727, 18.324], [7.706, 8.288, 19.415], [6.303, 4.456, 12.916], [0.724, 2.016, 23.153], [2.483, 7.136, 19.682], [2.474, 4.678, 22.053], [9.469, 8.557, 23.521], [2.485, 9.664, 19.879], [0.682, 4.381, 18.026], [8.277, 4.123, 17.776], [3.82, 3.683, 15.69], [3.737, 9.411, 11.356], [7.708, 6.734, 17.949], [10.096, 2.265, 14.586], [2.505, 6.351, 14.503], [7.705, 5.463, 13.913], [9.098, 6.488, 14.943], [4.218, 6.868, 17.854], [0.718, 9.59, 17.982], [1.085, 7.336, 10.771], [6.932, 2.568, 13.09], [3.804, 2.288, 12.668], [4.114, -0.298, 15.353], [2.314, 9.942, 12.583], [8.145, 3.203, 15.216]]}, "run_times": ["melt and quench of 2 cells with the learned potential PET-MAD, 64 runs (160 atoms): 2,447 to 7,797 s each on 4 vCPUs (AMD EPYC, Intel Xeon).", "r²SCAN relaxation, 121 runs (160 atoms): 114 to 1,939 s each on 16 vCPUs (AMD EPYC, Intel Xeon).", "HSE06 single point, 3 runs (160 atoms): 553 to 1,151 s each on 16 vCPUs (AMD EPYC, Intel Xeon)."]}